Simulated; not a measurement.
{"formula": "Rb2GeTeO6", "space_group": "R3", "property": "effective masses", "method": {"name": "r²SCAN without spin–orbit coupling or phonons, as the bare bands' conductivity masses, averaged over each edge's carriers at 300 K", "program": "The DFT code and BoltzTraP2 26.3.1", "known_error": "We have no test on bands as narrow as its holes', whose masses depend strongly on the functional, and whose real carriers often hop as small polarons, while in our tests the electrons' masses of 12 semiconductors were 8% off HSE06's."}, "notes": ["A carrier's mass is the harmonic mean over directions.", "The distance to the next band is the least at one k-point, among the states within 0.1 eV of the edge.", "Coordinates of k are in the reciprocal axes of the conventional cell.", "The remaining notes are on the crystal's structure and ground state.", "The gap in r²SCAN is typically 20 to 30% too narrow, by our tests."], "values": {"electron_mass_mₑ": 0.5, "electron_masses_by_direction_mₑ": {"in the ab plane": 0.42, "along c": 0.81}, "electron_density_of_states_mass_mₑ": 0.5, "effective_density_of_conduction_states_at_300_K_per_cm3": 9e+18, "conduction_bottom_at": "Γ", "distance_to_the_next_conduction_band_eV": 2.78, "hole_mass_mₑ": 8.0, "hole_masses_by_direction_mₑ": {"in the ab plane": 5.8, "along c": 32}, "hole_density_of_states_mass_mₑ": 22, "effective_density_of_valence_states_at_300_K_per_cm3": 2.6e+21, "valence_top_at": "near k = (0.12, 0.15, 1.31)", "distance_to_the_next_valence_band_eV": 0.02}, "structure": {"cell": {"a": 5.23, "c": 19.614}, "sites": [["Rb", "3a", 0, 0, 0], ["Rb", "3a", 0, 0, 0.2769], ["Ge", "3a", 0, 0, 0.4727], ["Te", "3a", 0, 0, 0.8037], ["O", "9b", 0.0011, 0.5979, 0.1943], ["O", "9b", 0.0052, 0.4056, 0.0817]], "relaxed_in": "r²SCAN", "starting_structure": "a calculated one, made by putting other elements into a structure from the Materials Project or the Crystallography Open Database and relaxing it with the learned potential PET-OMat"}, "ground_state": {"method": "r²SCAN", "program": "dft", "energy_above_hull_meV_per_atom": 29, "magnetic_order": "none"}, "run_times": {"this_property": ["r²SCAN single point with band energies, 3 runs (10 atoms, 81 k-points): from 5 s (bands at 1 k-point) to 10 s (bands at 56 k-points) on 4 vCPUs, summing to 22 s.", "r²SCAN single point with band energies, 4 runs (10 atoms, 81 k-points): from 8 s (bands at 320 k-points) to 22 s (bands at 298 k-points) on 16 vCPUs, summing to 59 s.", "BoltzTraP2, band interpolation and Boltzmann transport (10 atoms, 6 bands, 519 irreducible k-points): 26 s on 4 vCPUs (AMD EPYC).", "Together these used 19 vCPU-minutes."]}}